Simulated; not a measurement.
{"series": "Ions by the loss of AsH3 from MH3(AsH3), in the gas", "what_changes": "the central atom, M", "about": "These values are gathered from the members' own records, and the series may have further members that aren't given here. A pair of members is compared in the methods that have both. The methods disagree on it if two put it in opposite orders, each by more than any stated margin, and it's otherwise too close to tell if one is within that margin. Signs are counted likewise. A percentage is null where the mean size is within the margin. Agreement between methods doesn't show that they're right.", "quantities": [{"quantity": "the threshold at 0 K of dissociative ionisation, in eV", "methods_and_checks": ["A threshold is the least energy that an electron has to bring for the parts at rest, with no barrier or resonance calculated, and a negative one means that the step gives out energy. Single points in PySCF, in a triple-zeta basis with diffuse functions (quadruple zeta for CCSD(T)), on ωB97X-D3(BJ) structures, with a shared spin–orbit shift and, unless the value is vertical, zero-point energy. A member may never have been made. Each ion has the lowest form that any start reached. Other isomers weren't searched for, and may lie lower. The check that follows covers only the members that are marked as within it. On 16 measured thresholds of dissociative ionisation (of halomethanes, three hydrides and three carbonyls), ωB97M-V is off by a mean of 0.25 eV (2.1%), which passes the limit of 3% that was set beforehand, as do its trends."], "members": [{"member": "e⁻ + BH3(AsH3) → BH3⁺ + AsH3 + 2 e⁻", "ωB97M-V": 12.48, "PBE0-D3(BJ)": 12.57, "r²SCAN-D4": 12.47, "B2GP-PLYP-D3(BJ)": 12.46, "CCSD(T)": 12.59}, {"member": "e⁻ + AlH3(AsH3) → AlH3⁺ + AsH3 + 2 e⁻", "ωB97M-V": 10.79, "PBE0-D3(BJ)": 10.75, "r²SCAN-D4": 10.67, "B2GP-PLYP-D3(BJ)": 10.79, "CCSD(T)": 10.88}, {"member": "e⁻ + GaH3(AsH3) → GaH3⁺ (as loosely held pieces) + AsH3 + 2 e⁻", "note": "GaH3⁺ has 1 stretched or broken Ga–H bond (2.17 Å). Without the long bond, its pieces are GaH2 (Hirshfeld charge +0.82) and H (Hirshfeld charge +0.18). So this value isn't comparable with an intact ion's.", "ωB97M-V": 10.58, "PBE0-D3(BJ)": 10.52, "r²SCAN-D4": 10.58, "B2GP-PLYP-D3(BJ)": 10.55, "CCSD(T)": 10.64}, {"member": "e⁻ + InH3(AsH3) → InH3⁺ (as loosely held pieces) + AsH3 + 2 e⁻", "note": "InH3⁺ has 1 stretched or broken In–H bond (2.45 Å). Without the long bond, its pieces are InH2 (Hirshfeld charge +0.85) and H (Hirshfeld charge +0.15). So this value isn't comparable with an intact ion's.", "ωB97M-V": 9.94, "PBE0-D3(BJ)": 9.81, "r²SCAN-D4": 9.83, "B2GP-PLYP-D3(BJ)": 9.86, "CCSD(T)": 9.92}], "agreement": {"margin": 0.05, "all methods": {"on_each_member's_sign": {"agree": 4, "disagree": 0}, "on_each_pair's_order": {"agree": 6, "disagree": 0}}, "PBE0-D3(BJ) against ωB97M-V": {"on_each_member's_sign": {"agree": 4, "disagree": 0}, "on_each_pair's_order": {"agree": 6, "disagree": 0}, "mean_difference": -0.035, "mean_absolute_difference_as_percent_of_the_mean_size": 0.7, "mean_absolute_difference_in_changes_between_members_as_percent_of_their_mean_size": 8.7}, "r²SCAN-D4 against ωB97M-V": {"on_each_member's_sign": {"agree": 4, "disagree": 0}, "on_each_pair's_order": {"agree": 6, "disagree": 0}, "mean_difference": -0.06, "mean_absolute_difference_as_percent_of_the_mean_size": 0.5, "mean_absolute_difference_in_changes_between_members_as_percent_of_their_mean_size": 5.9}, "B2GP-PLYP-D3(BJ) against ωB97M-V": {"on_each_member's_sign": {"agree": 4, "disagree": 0}, "on_each_pair's_order": {"agree": 6, "disagree": 0}, "mean_difference": -0.0325, "mean_absolute_difference_as_percent_of_the_mean_size": 0.3, "mean_absolute_difference_in_changes_between_members_as_percent_of_their_mean_size": 3.2}, "CCSD(T) against ωB97M-V": {"on_each_member's_sign": {"agree": 4, "disagree": 0}, "on_each_pair's_order": {"agree": 6, "disagree": 0}, "mean_difference": 0.06, "mean_absolute_difference_as_percent_of_the_mean_size": 0.6, "mean_absolute_difference_in_changes_between_members_as_percent_of_their_mean_size": 5.4}}}, {"quantity": "the threshold at 0 K of dissociative attachment, with the electron on what remains, in eV", "methods_and_checks": ["A threshold is the least energy that an electron has to bring for the parts at rest, with no barrier or resonance calculated, and a negative one means that the step gives out energy. Single points in PySCF, in a triple-zeta basis with diffuse functions (quadruple zeta for CCSD(T)), on ωB97X-D3(BJ) structures, with a shared spin–orbit shift and, unless the value is vertical, zero-point energy. A member may never have been made. Each ion has the lowest form that any start reached. Other isomers weren't searched for, and may lie lower. Thresholds of attachment aren't checked against measurements."], "members": [{"member": "e⁻ + AlH3(AsH3) → AlH3⁻ + AsH3", "ωB97M-V": 0.16, "PBE0-D3(BJ)": 0.04, "r²SCAN-D4": -0.06, "B2GP-PLYP-D3(BJ)": 0.2, "CCSD(T)": 0.05}, {"member": "e⁻ + GaH3(AsH3) → GaH3⁻ + AsH3", "ωB97M-V": 0.08, "PBE0-D3(BJ)": 0.07, "r²SCAN-D4": -0.02, "B2GP-PLYP-D3(BJ)": 0.2, "CCSD(T)": 0.06}, {"member": "e⁻ + InH3(AsH3) → InH3⁻ + AsH3", "ωB97M-V": -0.22, "PBE0-D3(BJ)": -0.24, "r²SCAN-D4": -0.33, "B2GP-PLYP-D3(BJ)": -0.09, "CCSD(T)": -0.26}], "agreement": {"margin": 0.05, "all methods": {"on_each_member's_sign": {"agree": 1, "disagree": 1, "too_close_to_tell": 1}, "on_each_pair's_order": {"agree": 2, "disagree": 0, "too_close_to_tell": 1}}, "PBE0-D3(BJ) against ωB97M-V": {"on_each_member's_sign": {"agree": 2, "disagree": 0, "too_close_to_tell": 1}, "on_each_pair's_order": {"agree": 2, "disagree": 0, "too_close_to_tell": 1}, "mean_difference": -0.05, "mean_absolute_difference_as_percent_of_the_mean_size": 32.6, "mean_absolute_difference_in_changes_between_members_as_percent_of_their_mean_size": 28.9}, "r²SCAN-D4 against ωB97M-V": {"on_each_member's_sign": {"agree": 1, "disagree": 1, "too_close_to_tell": 1}, "on_each_pair's_order": {"agree": 2, "disagree": 0, "too_close_to_tell": 1}, "mean_difference": -0.143, "mean_absolute_difference_as_percent_of_the_mean_size": 93.5, "mean_absolute_difference_in_changes_between_members_as_percent_of_their_mean_size": 31.6}, "B2GP-PLYP-D3(BJ) against ωB97M-V": {"on_each_member's_sign": {"agree": 3, "disagree": 0}, "on_each_pair's_order": {"agree": 2, "disagree": 0, "too_close_to_tell": 1}, "mean_difference": 0.0967, "mean_absolute_difference_as_percent_of_the_mean_size": 63.0, "mean_absolute_difference_in_changes_between_members_as_percent_of_their_mean_size": 23.7}, "CCSD(T) against ωB97M-V": {"on_each_member's_sign": {"agree": 2, "disagree": 0, "too_close_to_tell": 1}, "on_each_pair's_order": {"agree": 2, "disagree": 0, "too_close_to_tell": 1}, "mean_difference": -0.0567, "mean_absolute_difference_as_percent_of_the_mean_size": 37.0, "mean_absolute_difference_in_changes_between_members_as_percent_of_their_mean_size": 23.7}}}]}